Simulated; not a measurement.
{"formula": "ZrTi2Cu", "space_group": "P4/mmm", "property": "Bader charges", "method": {"name": "r²SCAN, with Bader's analysis of an all-electron density by linearised augmented plane waves (LAPW), on the structure that was relaxed by PAW", "program": "The DFT code, after a first analysis in the DFT code", "known_error": "LAPW is used since a first analysis by PAW showed a very flat density between the atoms. There a small change of the density can create, remove or multiply the electrons outside the atoms, and the DFT code warns that even a small error or strain can change an atom's charge by over 1 e. We give no figure for LAPW's own error, and these values are for one functional, one volume and one k-mesh, and for its default basis. A larger basis can still change or remove a faint maximum."}, "notes": ["A Bader charge is not an oxidation state: in a salt it's usually smaller, and in an alloy it also counts how the atoms share the space.", "Our own script averages the atoms' charges, and gives any maximum of the density on a bond between two like atoms of a non-metal or metalloid to those atoms.", "Electrons between the atoms, as in an electride, count as an atom's unless the density has a maximum there."], "values": {"mean_charges_e": {"Zr": 0.12, "Ti": 0.69, "Cu": -1.32}, "mean_basin_volumes_Å3": {"Zr": 20.5, "Ti": 14.3, "Cu": 18.9}, "electrons_outside_the_atoms_per_formula_unit": 0.17}, "structure": {"cell": {"a": 3.034, "c": 7.468}, "sites": [["Zr", "1a", 0, 0, 0], ["Ti", "2h", 0.5, 0.5, 0.2852], ["Cu", "1b", 0, 0, 0.5]], "relaxed_in": "r²SCAN", "starting_structure": "a calculated one from the Alexandria database"}, "ground_state": {"method": "r²SCAN", "program": "dft", "energy_above_hull_meV_per_atom": 89, "magnetic_order": "none"}, "notes_on_the_results": {"notes": ["The density has maxima away from the nuclei, whose 0.17 electrons per formula unit belong to no atom.", "Those maxima are faint: on the way to a nearby nucleus the density falls by at most 0.028%. The charges of a formula unit's atoms add up to the electrons outside the atoms, and so depend on them too.", "A run by PAW on the same build, with a cutoff of 700 eV, has 0.16 electrons per formula unit outside the atoms, and the same charges within 0.01 e."]}, "run_times": {"this_property": ["r²SCAN single point with Bader charges (4 atoms, 2,904 k-points): 33 s on 4 vCPUs (AMD EPYC).", "r²SCAN all-electron LAPW single point with Bader charges (4 atoms, 2,904 k-points): 2.0 min on 4 vCPUs (Intel Xeon).", "r²SCAN single point with Bader charges (4 atoms, 2,904 k-points, 700 eV cutoff): 14 s on 4 vCPUs (Intel Xeon).", "Together these used 11 vCPU-minutes."]}}